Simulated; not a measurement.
{"formula": "K3Y2ScS6", "space_group": "C2/m", "property": "refractive index and optical absorption", "method": {"name": "r²SCAN+rVV10 by independent particles, moved to HSE06's gap, without excitons, local fields, phonons or spin–orbit coupling", "program": "dft", "known_error": "In our tests on 54 crystals with direct gaps over 1.2 eV, it missed the refractive index measured below the gap by 3% on average, while Abbe numbers were about a quarter too high, and absorption near the edge was often only half the measured."}, "notes": ["The onsets share the error of HSE06's gap. In our tests on 150 semiconductors to which it gave 1 to 4 eV, HSE06 missed the measured gap by 0.3 eV on average, and was up to about 1 eV too narrow in ionic ones.", "Coordinates of k are in the reciprocal axes of the conventional cell.", "The remaining notes are on the crystal's structure and ground state.", "The gap in r²SCAN+rVV10 is typically 20 to 30% too narrow, by our tests."], "structure": {"cell": {"a": 6.85, "b": 11.867, "c": 7.606, "beta": 107.5}, "sites": [["K", "2a", 0, 0, 0], ["K", "4g", 0, 0.3313, 0], ["Y", "4h", 0, 0.1664, 0.5], ["Sc", "2d", 0, 0.5, 0.5], ["S", "4i", 0.2461, 0, 0.7012], ["S", "8j", 0.2275, 0.3394, 0.7007]], "relaxed_in": "r²SCAN+rVV10", "starting_structure": "a calculated one from the Alexandria database"}, "values": {"refractive_index_at_long_wavelengths": 2.18, "electronic_permittivity": 4.75, "refractive_index_at_589_nm": 2.29, "refractive_index_at_589_nm_by_polarisation": {"perpendicular to the ab plane": 2.19, "along b": 2.33, "along a": 2.33}, "birefringence_at_long_wavelengths": 0.107, "birefringence_at_589_nm": 0.138, "abbe_number": 14, "onset_of_direct_absorption_at_1_per_μm_eV": 3.91, "onset_above_band_gap_eV": 0.8, "onset_of_direct_absorption_at_10_per_μm_eV": 3.98, "direct_absorption_at_589_nm_per_μm": 0, "efficiency_of_an_ideal_solar_cell_0.5_μm_thick_by_direct_absorption_percent": 0.1}, "ground_state": {"method": "r²SCAN+rVV10", "program": "dft", "energy_above_hull_meV_per_atom": 8, "magnetic_order": "none"}, "notes_on_the_results": {"notes": ["Every transition is moved up by 0.69 eV, which makes the least direct gap 3.58 eV, as in HSE06. The band gap in HSE06 is 3.11 eV, and without phonons nothing is absorbed between the two.", "The transition across r²SCAN+rVV10's least direct gap, at a point near k = (0, 0.89, 0), is forbidden or nearly so: its Kane energy 2|p|²/m is under 0.01 eV. The first transition at that point whose mean Kane energy is 1 eV or more lies 0.44 eV higher.", "Direct absorption that is under 1 per μm, but can still matter in a thick piece, begins at the least direct gap of 3.58 eV.", "Up to 11 eV, the mean ε₂, smoothed by 0.1 eV, has peaks of 7.7 at 4.3 eV, 4.9 at 5.6 eV, 5.3 at 6.3 eV and 6.3 at 7.1 eV.", "Sunlight (AM1.5G) offers 1.3 mA/cm² above the band gap of 3.11 eV, of which a film 500 nm thick on a mirror, with no reflection at its front, absorbs 0.1 by direct transitions. With only the radiative loss of a perfect absorber with that gap, a film's efficiency would be 0.1%. With so indirect a gap a real film also absorbs with a phonon's help, as silicon does, and could be far more efficient."]}, "run_times": {"this_property": ["HSE06 single point with band energies (12 atoms, 36 k-points, bands at 4 k-points): 43 s on 16 vCPUs (Intel Xeon).", "r²SCAN+rVV10 single point with independent-particle optics (12 atoms, 4×4×4 k-mesh, 118 bands, k·p interpolation between the k-points): 1.8 min on 4 vCPUs (Intel Xeon).", "r²SCAN+rVV10 single point with independent-particle optics (12 atoms, 4×4×4 k-mesh, 1 k-point for the optics, 40 empty bands): 51 s on 4 vCPUs (Intel Xeon).", "Together these used 22 vCPU-minutes."]}}